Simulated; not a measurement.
{"formula": "ScMnRhPt", "space_group": "F-43m", "property": "orbital make-up of the electronic states", "method": {"name": "r²SCAN, with Löwdin's projections of the states", "program": "our DFT code", "known_error": "In our tests on 61 crystals, our DFT code and VASP agreed within 0.05 eV on a centre and 1 point on a share nine times in ten, but another choice of orbitals often changes a share by 10 to 60% of itself, and typically moves a centre by 0.1 eV, or by 0.3 for an early metal's d and 0.7 for a metal's p."}, "notes": ["Our DFT code projects the states on free atoms' orbitals, made orthogonal by Löwdin's method, and our own script averages over energy, so counts and shares are approximate.", "A shell's centre is the mean energy of the middle 80% of its filled states, over all its element's atoms, and its marks are the means around their 10% and 90% points. Its count includes its share of the bonds, so a formally empty shell has one too.", "Energies are from the Fermi level, and states are counted down to −12 eV, or −17 for Sc 3d. A shell may have gaps between its marks, so its centre is a mean and needn't be a level. Weight in a distant band can pull a mark far out, and the centre too.", "Densities of states are of both spins, and are converged to about 5%, except beside narrow peaks and in dips. Those at the Fermi level are averaged over about 0.1 eV, so beside a steep edge they take in its tail.", "The rest of the states lies in shells that aren't named, such as most elements' outer s, or in no orbital, as between the atoms. Most metals' empty p shells aren't projected on, so their neighbours' counts and shares take in part of that weight.", "The d shell of Sc is wide enough to take in part of the neighbours' states, so its weight in the filled states and at the Fermi level can be too high.", "These states are calculated without spin–orbit coupling, which would split Pt 5d.", "The remaining notes are on the crystal's structure and ground state.", "r²SCAN can give a metal moments that are too large, or that the real one lacks, and can choose the wrong order."], "structure": {"cell": {"a": 6.319}, "sites": [["Sc", "4a", 0, 0, 0], ["Mn", "4b", 0.5, 0.5, 0.5], ["Rh", "4c", 0.25, 0.25, 0.25], ["Pt", "4d", 0.75, 0.75, 0.75]], "relaxed_in": "r²SCAN", "starting_structure": "a calculated one from the Alexandria database"}, "values": {"filled_shells": {"Sc 3d": {"electrons_per_atom": 1.8, "centre_eV": -3.16, "lower_mark_eV": -5.4, "upper_mark_eV": -0.8}, "Mn 3d": {"electrons_per_atom": 5.4, "centre_eV": -3.3, "lower_mark_eV": -5.0, "upper_mark_eV": -1.6}, "Rh 4d": {"electrons_per_atom": 8.5, "centre_eV": -2.74, "lower_mark_eV": -4.8, "upper_mark_eV": -1.5}, "Pt 5d": {"electrons_per_atom": 9.0, "centre_eV": -4.08, "lower_mark_eV": -5.2, "upper_mark_eV": -2.2}}, "states_at_the_fermi_level_per_eV_per_atom": 0.35, "mean_states_per_eV_per_atom_in_ranges_from_the_fermi_level": {"−1.5 to 0 eV": 0.42, "−0.3 to 0 eV": 0.23, "0 to 0.3 eV": 0.46, "0 to 1.5 eV": 0.67}, "shares_at_the_fermi_level_percent": {"Rh 4d": 25, "Sc 3d": 20, "Pt 5d": 13, "Mn 3d": 7, "the rest": 35}, "states_at_the_fermi_level_per_eV_per_atom_of_its_element": {"Sc 3d": 0.28, "Mn 3d": 0.1, "Rh 4d": 0.35, "Pt 5d": 0.18}}, "ground_state": {"method": "r²SCAN", "program": "our DFT code", "energy_above_hull_meV_per_atom": 14, "magnetic_order": "ferromagnetic"}, "notes_on_the_results": {"notes": ["Within 1.5 eV of the Fermi level the density of states, per eV and atom and averaged over about 0.1 eV, is highest (1.22) at the lower end of that range. Within 1.5 eV of the Fermi level it is lowest (0.19) at −0.35 eV."]}, "run_times": {"this_property": ["Our DFT code, r²SCAN single point with density of states (4 atoms, 10×10×10 k-mesh, 18×18×18 k-mesh for the density of states, spin-polarised): 55 s on 4 vCPUs (AMD EPYC)."]}}